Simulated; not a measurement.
{"formula": "Ag3Sn2Ge3P6", "space_group": "I-43m", "property": "refractive index and optical absorption", "method": {"name": "r²SCAN by independent particles, moved to HSE06's gap, without excitons, local fields, phonons or spin–orbit coupling", "program": "dft", "known_error": "In our tests on 54 crystals with direct gaps over 1.2 eV, it missed the refractive index measured below the gap by 3% on average, while Abbe numbers were about a quarter too high, and absorption near the edge was often only half the measured."}, "notes": ["The onsets share the error of HSE06's gap. In our tests on 80 compounds of Cu or Ag, HSE06 missed the measured gap by 0.35 eV on average, and was usually too narrow.", "Coordinates of k are in the reciprocal axes of the conventional cell."], "caution": "Some of these results are doubtful; see the notes after them.", "structure": {"cell": {"a": 10.541}, "sites": [["Ag", "12e", 0.1941, 0, 0], ["Sn", "8c", 0.2064, 0.2064, 0.2064], ["Ge", "12d", 0.25, 0.5, 0], ["P", "24g", 0.1253, 0.1253, 0.6341]], "relaxed_in": "r²SCAN", "starting_structure": "a measured one from the Crystallography Open Database"}, "values": {"refractive_index_at_long_wavelengths": 4.38, "electronic_permittivity": 19.2, "refractive_index_at_589_nm": 4.44, "abbe_number": null, "onset_of_direct_absorption_at_1_per_μm_eV": 0.53, "onset_above_band_gap_eV": 0.03, "onset_of_direct_absorption_at_10_per_μm_eV": 1.13, "direct_absorption_at_589_nm_per_μm": 17, "efficiency_of_an_ideal_solar_cell_0.5_μm_thick_by_direct_absorption_percent": 14.6}, "ground_state": {"method": "r²SCAN", "program": "dft", "energy_above_hull_meV_per_atom": 0, "magnetic_order": "none"}, "notes_on_the_results": {"notes": ["Every transition is moved up by 0.18 eV, which makes the least direct gap 0.53 eV, as in HSE06. The band gap in HSE06 is 0.50 eV, and without phonons nothing is absorbed between the two.", "The transition across r²SCAN's least direct gap, at a point near k = (0.69, 0.02, 0), is weak: its Kane energy 2|p|²/m is 0.71 eV, as a mean over polarisations. The first transition at that point whose mean Kane energy is 1 eV or more lies 1.71 eV higher.", "Up to 8 eV, the mean ε₂, smoothed, has peaks of 9.5 at 1.5 eV and 21 at 3.2 eV.", "Light of 589 nm lies above the direct gap, so the index there is the real part of a complex one, which we haven't tested and which can change fast with the wavelength. The index rises by 0.7615 from 656 to 486 nm, for an Abbe number of 4.5, which doesn't count, since the crystal absorbs at or near those wavelengths.", "Sunlight (AM1.5G) offers 66.7 mA/cm² above the band gap of 0.50 eV, of which a film 500 nm thick on a mirror, with no reflection at its front, absorbs 65.5. With only the radiative loss of a perfect absorber with that gap, a film's efficiency would be 14.6%.", "The remaining notes are on the crystal's structure and ground state.", "The ground state's band edges weren't searched for again with spin–orbit coupling, so its gap with that may be too wide.", "In r²SCAN, a gap as narrow as this crystal's is often half the real one, or less."]}, "run_times": {"this_property": ["HSE06 single point with band energies (28 atoms, 3×3×3 k-mesh, bands at 5 k-points): 86 s on 32 vCPUs (AMD EPYC).", "r²SCAN single point with independent-particle optics, 2 runs (28 atoms, 4×4×4 k-mesh): 68 s (1 k-point for the optics, 34 empty bands) and 28 min (111 empty bands) on 4 vCPUs (AMD EPYC).", "Together these used 2.7 vCPU-hours."]}}